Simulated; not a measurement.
{"formula": "LiHg", "space_group": "Pm-3m", "property": "surface energy and work function", "of": {"face": "(1 1 1)", "termination": "half a plane of Hg, with Li at 0.95 Å beneath it as cut"}, "method": {"name": "r²SCAN on a slab", "program": "dft", "known_error": "In our r²SCAN tests, work functions were 0.2 eV too low on average and up to 0.7 (37 faces of 16 crystals), and five elements' mean surface energies within 21% of measurement; compounds' are untested."}, "notes": ["The surface stress is rough: in our test on one face of a metal, it went from 0.8 to 1.9 N/m with the mesh and the thickness.", "The cut leaves half of one plane on each side, and a face that ends in a whole plane can have very different values.", "The cut breaks 31.9 Li–Hg (2.86 Å), 15.9 Hg–Hg (3.30 Å) and 15.9 Li–Li (3.30 Å) bonds per nm², for the two new faces together.", "The slab is bare and stoichiometric. A learned potential (PET-OMat) chose its cut and starting positions, from which r²SCAN relaxed it. A reconstruction may have been missed, and no other thickness was tried.", "The values leave out spin–orbit coupling."], "structure": {"cell": {"a": 3.298}, "sites": [["Li", "1a", 0, 0, 0], ["Hg", "1b", 0.5, 0.5, 0.5]], "relaxed_in": "r²SCAN", "starting_structure": "a measured one from the Crystallography Open Database", "slab": {"atoms": 32, "thickness_A": 15.2, "surface_cell": {"a": 4.66, "b": 8.08, "gamma": 90.0}}}, "values": {"surface_energy_J_per_m2": 0.66, "work_function_eV": 3.47, "tensile_surface_stress_averaged_over_directions_N_per_m": 0.2, "outer_atoms_move_out_from_slab_middle_A": {"Hg": -0.3}}, "ground_state": {"method": "r²SCAN", "program": "dft", "energy_above_hull_meV_per_atom": 0, "magnetic_order": "none"}, "notes_on_the_results": {"notes": ["Another cut of this face gives 0.68 J/m², as the mean of its two sides."]}, "run_times": {"this_property": ["The learned potential PET-OMat, first guess at the structure, which DFT may not use (2 atoms): 8 s on 4 vCPUs (AMD EPYC).", "The learned potential PET-OMat, screening and relaxations of candidate slabs, 3 runs (at most 112 atoms): from 17 s (1 face) to 50 s (7 faces) on 16 vCPUs (AMD EPYC), summing to 84 s.", "r²SCAN relaxation in a fixed cell, 2 runs (cell with vacuum, 4 steps): 13 s (10 atoms, 121 k-points) and 21 s (14 atoms, 88 k-points) on 4 vCPUs.", "r²SCAN single point, 4 runs: from 7 s (2 atoms, 5,780 k-points) to 29 s (14 atoms, 204 k-points, cell with vacuum) on 4 vCPUs, summing to 86 s.", "r²SCAN relaxation in a fixed cell, 3 runs (cell with vacuum): from 12 s (16 atoms, 64 k-points, 4 steps) to 41 s (32 atoms, 40 k-points, 8 steps) on 16 vCPUs (AMD EPYC), summing to 73 s.", "r²SCAN single point, 2 runs (cell with vacuum): 22 s (20 atoms, 153 k-points) and 30 s (32 atoms, 84 k-points) on 16 vCPUs (AMD EPYC).", "r²SCAN single point, 4 runs: from 14 s (2 atoms, 5,040 k-points) to 41 s (4 atoms, 2,940 k-points) on 4 vCPUs (AMD EPYC), summing to 1.7 min.", "Together these used 71 vCPU-minutes.", "These runs were for 5 cuts of its faces together."]}}